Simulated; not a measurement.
{"material": "amorphous SiO₂/largely crystalline HfO₂ with an oxide layer of 50% Ce and 50% In", "family": "dipole layers between amorphous silica and largely crystalline hafnia", "design": {"dopant": "Ce", "codopant": "In", "share": 50}, "added_cations_1e14_per_cm2": {"Ce": 3.63, "In": 3.63}, "method": "Learned potentials made this structure. NEP89 quenched the two films, and PET-MAD relaxed them, and then, with every mass set to 25 u, melted the middle of the stack at 5000 K, held it at 3200 K for 4.5 ps, cooled it to 1400 K in 9 ps and then to 100 K, and relaxed it. r²SCAN at 500 eV (PAW, Γ point, dipole correction) then relaxed it for up to 12 steps, towards 0.12 eV/Å. Atoms tagged 0 stayed where the potentials put them, and those tagged 2 moved as one body. The undoped stacks' and crystalline oxides' values were calculated beforehand in the DFT code, with the same PAW files. A threshold shift is the vacuum step of a blank, which is the same stack with a layer of HfO₂, less this stack's.", "check_against_measurements": "This method missed its check: for six elements, differences between mean shifts were 0.32 V off, where 0.25 was allowed and predicting no change gives 0.44. That supports a large change's direction, and not its size. The other quantities are unchecked. No measured shift was compared for Ce. No measured shift was compared for In.", "limits": "There is no silicon channel, gate metal or fixed charge, and the layer was put at the interface by hand. The potentials have no explicit long-range electrostatics. PET-MAD's energies favour large dipoles more than r²SCAN's do, so it probably exaggerates differences between layers. The slab's free faces can set its gap. The melt's height is fixed by an assumed volume for each oxide, which the added thickness mostly repeats.", "note": "This is one small glass. Its step scatters from glass to glass by 0.6 to 1.2 V, depending on the layer, so only the mean of many is a prediction. A state's shares are as the DFT code divides it among the atoms, and another division would give other shares.", "zero_of_the_shifts": "The blank only adds HfO₂ to HfO₂, which should shift nothing, yet its vacuum step lies 0.26 ± 0.05 V from that of the stack with no layer, for an unknown cause. So the zero of these shifts is unsure by about that much, and those from the blank were mostly more negative than the measured ones.", "threshold_shift_of_all_cells_V": {"mean": -0.339, "standard_error": 0.061, "cells": 121, "mean_from_the_stack_with_no_layer": -0.083}, "r2SCAN": {"vacuum_step_hafnia_less_silica_eV": -0.649, "slab_gap_eV": 0.797, "highest_filled_state_shares": {"O": 0.95, "Si": 0.0, "Hf": 0.05, "Ce": 0.0, "In": 0.0}, "lowest_empty_state_shares": {"O": 0.04, "Si": 0.0, "Hf": 0.0, "Ce": 0.96, "In": 0.0}, "threshold_shift_V": -0.936, "largest_force_left_eV_per_angstrom": 0.098, "dopants": {"Ce": {"effective_coordination_number": 4.97, "oxygen_bond_angstrom": 2.221, "share_of_its_oxygens_on_Si": 0.42, "share_of_its_oxygens_on_Hf": 0.58}, "In": {"effective_coordination_number": 4.55, "oxygen_bond_angstrom": 2.106, "share_of_its_oxygens_on_Si": 0.33, "share_of_its_oxygens_on_Hf": 0.56}}, "Si_O_Si_bridges": 43, "oxygens_on_one_Si": 10, "O_O_bonds": 0}, "structure_from_the_learned_potentials": {"cell_angstrom": [10.5, 10.5, 29.0], "elements": "O O Si O O O O Si O O O Si O O O Si O Si Si O O O O O O O Si O Si Si O O O Si O O Si O Si O Si O O O O Si O O Si O Si O O O O Si O O Si O O Si Si O O Si Si O Si Si O O O Hf O Hf O Hf Hf Hf Hf Hf O O O O O Hf O O O O O O O Hf O Hf O Hf O Hf O O Hf O Hf O Hf O O O Hf O O O O Hf O O O O O Hf O Hf Hf O O O Hf O Hf O O O O Hf O Hf O O O O O O Ce O In O O O In O O Ce O Ce O In Ce O In O O O", "tags": "0111011001111001111101001101100101010000011001100000110001111011000011011112221212222212111212112221222111221211112221221212112112111111222221211111111111111111111111", "positions_angstrom": [[8.967, 6.445, 8.166], [5.58, 9.456, 18.069], [2.021, 5.938, 13.413], [4.407, 6.982, 9.621], [9.405, 0.626, 8.052], [8.848, 6.321, 12.449], [9.15, 4.842, 10.249], [9.169, 3.607, 6.297], [5.308, 5.463, 5.338], [3.969, 3.346, 11.988], [6.966, 8.219, 12.514], [8.276, 7.649, 11.752], [4.117, 8.013, 11.878], [7.286, 8.563, 7.929], [1.901, 3.538, 7.579], [0.765, 8.255, 11.936], [7.277, 0.354, 9.512], [2.083, 4.331, 8.956], [8.902, 0.09, 9.461], [3.08, 9.407, 9.727], [4.008, 9.13, 7.418], [3.701, 4.628, 9.076], [6.119, 5.39, 7.771], [0.86, 5.498, 8.839], [5.531, 9.928, 11.179], [5.884, 1.939, 11.117], [3.455, 10.267, 8.414], [4.469, 1.064, 13.27], [3.36, 7.966, 10.432], [6.698, 5.622, 6.219], [3.082, 10.198, 5.256], [9.618, 0.814, 10.67], [2.336, 0.606, 7.59], [5.434, 8.86, 12.39], [7.866, 4.524, 5.872], [1.545, 4.886, 14.548], [9.377, 0.523, 6.425], [7.292, 7.122, 5.863], [1.704, 3.716, 5.976], [3.676, 7.601, 5.123], [1.979, 0.696, 5.995], [1.759, 7.652, 10.782], [5.87, 5.59, 14.301], [3.804, 6.419, 7.303], [4.608, 0.813, 8.937], [2.383, 3.517, 11.777], [5.105, 8.996, 13.979], [8.884, 2.026, 5.972], [8.414, 7.812, 8.84], [9.402, 3.874, 7.882], [4.685, 5.792, 8.494], [0.396, 0.261, 5.847], [1.831, 3.371, 10.244], [9.628, 1.34, 14.012], [2.661, 4.949, 5.413], [9.754, 5.168, 8.787], [0.123, 4.007, 5.614], [6.006, 2.98, 13.764], [5.1, 2.317, 12.506], [2.228, 5.129, 12.056], [7.75, 7.351, 10.251], [7.172, 8.71, 6.296], [8.809, 4.818, 11.821], [1.581, 2.482, 12.73], [8.358, 9.813, 5.926], [4.127, 9.036, 5.802], [3.829, 6.07, 5.72], [2.122, 2.226, 5.419], [6.851, 4.404, 13.812], [5.807, 0.644, 10.134], [5.762, 9.239, 5.63], [9.394, 9.014, 9.266], [0.926, 2.355, 16.219], [5.55, 0.168, 19.761], [9.105, 9.752, 17.997], [3.842, 9.306, 22.342], [0.341, 5.424, 23.822], [2.089, 1.469, 23.446], [1.979, 6.034, 16.338], [7.338, 4.061, 22.352], [5.616, 5.572, 19.681], [2.09, 6.721, 23.45], [9.08, 5.472, 21.871], [7.342, 7.869, 23.877], [9.078, 0.221, 21.859], [0.34, 7.867, 23.873], [4.02, 9.383, 20.193], [0.34, 4.058, 22.348], [7.38, 9.458, 20.149], [4.438, 1.688, 19.522], [0.377, 4.404, 19.933], [5.593, 8.191, 22.062], [3.388, 10.267, 15.705], [2.089, 5.471, 21.867], [2.116, 9.603, 18.089], [2.071, 5.712, 19.785], [7.338, 2.616, 23.875], [7.34, 9.307, 22.343], [9.086, 2.945, 22.059], [9.119, 5.812, 19.817], [9.089, 8.191, 22.058], [0.339, 9.306, 22.344], [7.334, 0.174, 23.817], [0.11, 9.608, 20.162], [2.144, 0.841, 16.96], [0.14, 4.958, 16.55], [9.086, 1.471, 23.445], [5.588, 2.945, 22.061], [0.393, 8.444, 18.597], [5.591, 5.473, 21.869], [9.696, 2.087, 19.182], [0.738, 10.269, 15.804], [0.255, 3.314, 18.02], [7.339, 4.312, 20.263], [3.841, 0.172, 23.816], [2.092, 2.942, 22.056], [0.34, 2.615, 23.868], [7.284, 8.2, 18.367], [5.587, 0.222, 21.857], [3.84, 7.866, 23.873], [1.941, 7.087, 18.263], [2.09, 8.192, 22.058], [0.953, 7.164, 13.148], [5.592, 6.72, 23.455], [7.198, 1.241, 19.104], [3.776, 3.11, 18.431], [5.588, 1.467, 23.446], [7.534, 7.595, 16.238], [3.77, 4.317, 20.183], [0.332, 0.174, 23.815], [9.007, 0.359, 19.755], [0.783, 7.542, 15.959], [3.824, 8.268, 18.496], [7.288, 4.408, 12.228], [8.776, 4.694, 18.14], [5.63, 6.951, 18.017], [7.337, 5.425, 23.833], [9.089, 6.722, 23.454], [3.837, 2.614, 23.875], [3.84, 4.058, 22.349], [2.087, 0.219, 21.863], [3.116, 6.69, 14.343], [3.84, 5.424, 23.824], [9.213, 7.23, 18.202], [0.346, 6.954, 20.099], [3.885, 2.065, 16.665], [2.08, 8.905, 14.813], [3.883, 6.768, 19.859], [7.498, 3.106, 18.435], [8.939, 2.486, 16.723], [1.893, 2.14, 18.529], [7.308, 6.826, 19.866], [5.039, 0.975, 15.225], [1.296, 9.662, 12.588], [9.868, 3.905, 12.582], [5.462, 7.329, 15.409], [5.602, 4.118, 18.193], [8.944, 0.494, 15.966], [8.152, 4.517, 14.834], [8.837, 5.98, 16.401], [10.313, 3.383, 14.627], [9.662, 8.536, 11.766], [0.242, 0.977, 12.282], [2.338, 4.646, 17.907], [6.941, 0.484, 15.705], [3.571, 7.58, 16.486]]}, "structure_after_r2SCAN": {"cell_angstrom": [10.5, 10.5, 29.0], "elements": "O O Si O O O O Si O O O Si O O O Si O Si Si O O O O O O O Si O Si Si O O O Si O O Si O Si O Si O O O O Si O O Si O Si O O O O Si O O Si O O Si Si O O Si Si O Si Si O O O Hf O Hf O Hf Hf Hf Hf Hf O O O O O Hf O O O O O O O Hf O Hf O Hf O Hf O O Hf O Hf O Hf O O O Hf O O O O Hf O O O O O Hf O Hf Hf O O O Hf O Hf O O O O Hf O Hf O O O O O O Ce O In O O O In O O Ce O Ce O In Ce O In O O O", "tags": "0111011001111001111101001101100101010000011001100000110001111011000011011112221212222212111212112221222111221211112221221212112112111111222221211111111111111111111111", "positions_angstrom": [[8.967, 6.445, 8.166], [5.347, 9.117, 18.034], [1.894, 5.7, 13.412], [4.45, 6.993, 9.611], [9.405, 0.626, 8.052], [8.739, 6.27, 12.463], [9.162, 4.852, 10.255], [9.169, 3.607, 6.297], [5.308, 5.463, 5.338], [3.857, 3.166, 11.94], [7.008, 8.281, 12.509], [8.254, 7.614, 11.737], [4.149, 7.995, 11.888], [7.286, 8.563, 7.929], [1.901, 3.538, 7.579], [0.774, 8.091, 11.93], [7.268, 0.342, 9.477], [2.071, 4.317, 8.961], [8.885, 0.075, 9.446], [3.07, 9.388, 9.725], [4.008, 9.13, 7.418], [3.68, 4.648, 9.096], [6.119, 5.39, 7.771], [0.86, 5.498, 8.839], [5.538, 9.887, 11.139], [5.883, 1.9, 11.116], [3.455, 10.267, 8.414], [4.468, 0.919, 13.208], [3.401, 7.955, 10.438], [6.698, 5.622, 6.219], [3.082, 10.198, 5.256], [9.58, 0.766, 10.686], [2.336, 0.606, 7.59], [5.452, 8.861, 12.388], [7.866, 4.524, 5.872], [1.398, 4.651, 14.543], [9.377, 0.523, 6.425], [7.292, 7.122, 5.863], [1.704, 3.716, 5.976], [3.676, 7.601, 5.123], [1.979, 0.696, 5.995], [1.817, 7.558, 10.8], [5.787, 5.578, 14.162], [3.804, 6.419, 7.303], [4.608, 0.813, 8.937], [2.275, 3.333, 11.727], [5.136, 8.948, 13.997], [8.884, 2.026, 5.972], [8.414, 7.812, 8.84], [9.402, 3.874, 7.882], [4.685, 5.792, 8.494], [0.396, 0.261, 5.847], [1.782, 3.277, 10.175], [9.508, 1.129, 14.007], [2.661, 4.949, 5.413], [9.754, 5.168, 8.787], [0.123, 4.007, 5.614], [5.886, 2.958, 13.706], [5.04, 2.219, 12.482], [2.112, 4.934, 12.047], [7.727, 7.342, 10.236], [7.172, 8.71, 6.296], [8.759, 4.776, 11.81], [1.47, 2.291, 12.66], [8.358, 9.813, 5.926], [4.127, 9.036, 5.802], [3.829, 6.07, 5.72], [2.122, 2.226, 5.419], [6.742, 4.351, 13.718], [5.809, 0.622, 10.119], [5.762, 9.239, 5.63], [9.4, 9.004, 9.253], [0.663, 1.993, 16.23], [5.346, -0.181, 19.749], [8.85, 9.375, 17.978], [3.626, 8.909, 22.328], [0.124, 5.028, 23.808], [1.873, 1.073, 23.431], [1.788, 5.692, 16.379], [7.121, 3.665, 22.338], [5.395, 5.216, 19.691], [1.874, 6.325, 23.436], [8.864, 5.075, 21.856], [7.126, 7.473, 23.862], [8.862, -0.176, 21.844], [0.124, 7.471, 23.858], [3.798, 9.046, 20.17], [0.123, 3.662, 22.333], [7.157, 9.094, 20.127], [4.276, 1.363, 19.532], [0.174, 4.005, 19.924], [5.376, 7.795, 22.047], [3.09, 9.992, 15.551], [1.872, 5.074, 21.852], [1.896, 9.25, 17.992], [1.873, 5.348, 19.8], [7.121, 2.22, 23.86], [7.123, 8.911, 22.328], [8.87, 2.549, 22.044], [8.902, 5.446, 19.823], [8.873, 7.795, 22.044], [0.122, 8.91, 22.329], [7.118, -0.222, 23.802], [-0.105, 9.224, 20.123], [1.932, 0.533, 16.954], [-0.033, 4.605, 16.541], [8.869, 1.074, 23.43], [5.372, 2.548, 22.046], [0.168, 8.072, 18.557], [5.375, 5.077, 21.854], [9.511, 1.616, 18.954], [0.429, 9.93, 15.857], [0.074, 3.0, 18.016], [7.121, 3.931, 20.235], [3.625, -0.225, 23.801], [1.875, 2.545, 22.041], [0.124, 2.218, 23.853], [7.049, 7.846, 18.375], [5.371, -0.175, 21.842], [3.624, 7.47, 23.858], [1.758, 6.741, 18.279], [1.874, 7.795, 22.044], [0.846, 6.945, 13.114], [5.375, 6.324, 23.44], [7.001, 0.906, 19.106], [3.603, 2.754, 18.417], [5.371, 1.071, 23.431], [7.255, 7.248, 16.277], [3.562, 3.947, 20.16], [0.115, -0.222, 23.8], [8.79, -0.031, 19.738], [0.467, 7.148, 16.056], [3.613, 7.905, 18.529], [7.231, 4.343, 12.151], [8.619, 4.336, 18.144], [5.36, 6.62, 18.052], [7.12, 5.028, 23.818], [8.872, 6.325, 23.44], [3.62, 2.217, 23.86], [3.624, 3.662, 22.335], [1.87, -0.178, 21.848], [2.982, 6.465, 14.328], [3.623, 5.027, 23.81], [8.977, 6.87, 18.203], [0.132, 6.569, 20.064], [3.716, 1.658, 16.669], [1.73, 8.568, 14.915], [3.658, 6.411, 19.911], [7.273, 2.773, 18.375], [8.62, 2.315, 16.556], [1.728, 1.808, 18.516], [7.092, 6.457, 19.857], [4.845, 0.564, 15.164], [1.271, 9.459, 12.677], [9.793, 3.858, 12.602], [5.242, 7.19, 15.39], [5.395, 3.796, 18.155], [8.735, 0.287, 16.042], [8.022, 4.402, 14.762], [8.672, 5.686, 16.405], [10.11, 3.145, 14.605], [9.689, 8.421, 11.717], [0.173, 0.734, 12.325], [2.161, 4.307, 17.884], [6.745, 0.156, 15.756], [3.335, 7.303, 16.476]]}, "run_times": ["melt and quench of 2 cells with the learned potential PET-MAD, 64 runs (166 atoms): 2,064 to 6,425 s each on 4 vCPUs (AMD EPYC, Intel Xeon).", "r²SCAN relaxation, 127 runs (166 atoms): 439 to 4,465 s each on 16 vCPUs (AMD EPYC, Intel Xeon).", "HSE06 single point, 4 runs (166 atoms): 802 to 1,595 s each on 16 vCPUs (AMD EPYC, Intel Xeon).", "r²SCAN relaxation, with no result as it passed its time limit: 21,604 s on 16 vCPUs (AMD EPYC)."]}